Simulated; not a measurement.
{"formula": "SrMgPd2Ge2", "space_group": "P-3m1", "property": "Bader charges", "method": {"name": "r²SCAN, with Bader's analysis of the density", "program": "our DFT code", "known_error": "In our tests on over 100 crystals, our DFT code's and VASP's mean charges of an element differed by 0.01 e in the median, and by about 0.3 e at most, in perchlorates, where our DFT code's match a calculation with all the electrons."}, "notes": ["A Bader charge is not an oxidation state: in a salt it's usually smaller, and in an alloy it also counts how the atoms share the space.", "Our own script averages the atoms' charges, and gives any maximum of the density on a bond between two like atoms of a non-metal or metalloid to those atoms.", "Electrons between the atoms, as in an electride, count as an atom's unless the density has a maximum there."], "values": {"mean_charges_e": {"Sr": 1.41, "Mg": 1.61, "Pd": -1.03, "Ge": -0.48}, "mean_basin_volumes_Å3": {"Sr": 20.0, "Mg": 5.6, "Pd": 24.0, "Ge": 23.7}}, "structure": {"cell": {"a": 4.37, "c": 7.32}, "sites": [["Sr", "1a", 0, 0, 0], ["Mg", "1b", 0, 0, 0.5], ["Pd", "2d", "1/3", "2/3", 0.3505], ["Ge", "2d", "1/3", "2/3", 0.7098]], "relaxed_in": "r²SCAN", "starting_structure": "a calculated one from the Alexandria database"}, "ground_state": {"method": "r²SCAN", "program": "our DFT code", "energy_above_hull_meV_per_atom": 0, "magnetic_order": "none"}, "run_times": {"this_property": ["Our DFT code, r²SCAN single point with Bader charges (6 atoms, 972 k-points): 16 s on 4 vCPUs (AMD EPYC)."]}}